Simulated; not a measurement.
{"formula": "GaAs", "space_group": "F-43m", "property": "the elastic constants, and the bulk, shear and Young's moduli", "method": {"name": "small strains, starting from the crystal as relaxed in revPBE", "program": "our DFT code", "run_in": "revPBE", "as_run": ["Our DFT code strained the relaxed crystal, in revPBE."], "in_general": "The cell is strained slightly along each independent direction, its atoms are relaxed, and the elastic constants are read from the stresses, in the ground state's own method and magnetic order. The moduli are Hill's means for a dense polycrystal at 0 K. They say how a perfect crystal gives at first, and nothing of when it yields or breaks. Our DFT code, VASP or ABINIT gives the forces and stresses, and our own scripts fit the constants to them. Outside our DFT code they also relax the atoms, and they correct VASP's stress for its cutoff."}, "notes": ["Our DFT code strained the relaxed crystal, in revPBE."], "structure": {"cell": {"a": 5.788}, "sites": [["Ga", "4a", 0, 0, 0], ["As", "4c", 0.25, 0.25, 0.25]], "relaxed_in": "revPBE", "starting_structure": "a measured one from the Crystallography Open Database"}, "values": {"bulk_modulus_in_GPa": 57, "shear_modulus_in_GPa": 39, "Young's_modulus_in_GPa": 96}, "notes_on_the_results": {"notes": ["Elastic constants in GPa (atoms relaxed under strains of about 2%): C₁₁ = 94.2, C₁₂ = 37.8, C₄₄ = 49.4.", "A polycrystal, by Hill's mean: bulk modulus 56.6 GPa, shear modulus 39.4 GPa, Young's modulus 96.0 GPa, Poisson's ratio 0.22."]}, "run_times": {"this_calculation": ["Our DFT code, revPBE relaxation in a fixed cell for the elastic constants, 2 runs (2 atoms, 20×20×20 k-mesh, 3 steps): 14 to 19 s each on 16 vCPUs (Intel Xeon)."]}}